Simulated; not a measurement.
{"formula": "BaLaAgTe3", "space_group": "Cmcm", "property": "Bader charges", "method": {"name": "r²SCAN+rVV10, with Bader's analysis of the density", "program": "our DFT code", "known_error": "In our tests on over 100 crystals, our DFT code's and VASP's mean charges of an element differed by 0.01 e in the median, and by about 0.3 e at most, in perchlorates, where our DFT code's match a calculation with all the electrons."}, "notes": ["Sites are numbered by element in the order of the structure's list, and are given only where an element's atoms differ by 0.05 e or more.", "A Bader charge is not an oxidation state: in a salt it's usually smaller, and in an alloy it also counts how the atoms share the space.", "Our own script averages the atoms' charges, and gives any maximum of the density on a bond between two like atoms of a non-metal or metalloid to those atoms.", "The values leave out spin–orbit coupling.", "The remaining notes are on the crystal's structure and ground state.", "r²SCAN+rVV10 puts Cu's and Ag's filled d levels too high, so such a compound's gap is typically 0.6 to 1.1 eV too narrow, and can close.", "With spin–orbit coupling a gap in r²SCAN+rVV10 is usually too narrow, so it needn't be nearer the real one than the gap without."], "structure": {"cell": {"a": 4.611, "b": 15.068, "c": 11.797}, "sites": [["Ag", "4c", 0, 0.4708, 0.25], ["Ba", "4c", 0, 0.7529, 0.25], ["La", "4a", 0, 0, 0], ["Te", "4c", 0, 0.0816, 0.25], ["Te", "8f", 0, 0.357, 0.0612]], "relaxed_in": "r²SCAN+rVV10", "starting_structure": "a calculated one from the Alexandria database"}, "values": {"mean_charges_e": {"Ag": 0.0, "Ba": 1.43, "La": 1.73, "Te": -1.05}, "charges_of_unlike_sites_e": {"Te1": -1.0, "Te2": -1.08}, "mean_basin_volumes_Å3": {"Ag": 23.1, "Ba": 28.9, "La": 23.0, "Te": 43.3}}, "ground_state": {"method": "r²SCAN+rVV10", "program": "our DFT code", "energy_above_hull_meV_per_atom": 0, "magnetic_order": "none"}, "run_times": {"this_property": ["Our DFT code, r²SCAN+rVV10 single point with Bader charges (12 atoms, 96 k-points): 46 s on 4 vCPUs (AMD EPYC)."]}}